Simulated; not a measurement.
{"stack_from_the_bottom_up": "Cu(111) | Lu-terminated Al2Lu(111)", "subject": "The electrical resistance and the adhesion of a clean, sharp join of two conductors, as at the floor of a via in a chip's wiring.", "series": ["Sharp joins with Cu(111) (what changes is the other conductor, and with it the match of the lattices)", "Sharp joins with Lu-terminated Al2Lu(111) (what changes is the other conductor, and with it the match of the lattices)"], "method": {"structure": "Plane-wave PAW r²SCAN in our DFT code, at 0 K, with a smooth cutoff centred on 450 eV and no spin–orbit coupling. The slab has 106 atoms and 75 Å², with vacuum beyond it and a dipole correction. Its crystals share one plane lattice, at which each bulk was relaxed along the normal. Each lead's outer planes keep that bulk's spacing, and the upper ones move as one block. The rest was relaxed with 12 k-points in the plane and 0.2 eV of Gaussian smearing, without spin.", "search": "The learned potentials PET-MAD-XS and PET-MAD proposed forms, in 720 relaxations and short anneals. Those varied each crystal's translation and twin, and the number of each lead's atoms at its face (by whole formula units), which come from or go to its bulk. 2 of 2 independent searches ended within 0.01 J/m² of PET-MAD's lowest. r²SCAN relaxed 7 forms, and the lowest that kept both leads' crystals whole is given. The faces, their terminations and orientation, and the repeat were chosen, and not searched. The interfaces were kept sharp, so mixing and reaction weren't tried.", "resistance": "Landauer transmission at zero bias between two semi-infinite perfect crystals, from plane-wave PAW DFT in our DFT code, in r²SCAN, PBEsol and LAK (the meta-GGA of Lebeda, Aschebrock and Kümmel), all on one structure. The junction's potential comes from a slab of 222 atoms, with about 15 Å or more of each crystal, k-points that span 38 Å or more, a Gaussian smearing of 0.1 eV and no search for lower electronic states. Each crystal's potential comes from a bulk run of its own. The plane waves fade out smoothly around 450 eV in r²SCAN, 360 eV in PBEsol and 570 eV in LAK. The conductance per area, G, is averaged over the electrons' energies at 300 K, with the atoms at rest, and is summed over 525 inequivalent k-points in r²SCAN, which the program refined. With G₁ and G₂ the perfect crystals' ballistic conductances, the specific resistance is 1/G − (1/G₁ + 1/G₂)/2, a formula that takes the arriving electrons' directions to be randomised. 1 fΩ m² is 10⁻¹⁵ Ω m².", "adhesion": "The work of adhesion parts two materials. A bare lead is left with a perfect, pure face, for which any atoms come from or go to its bulk. Each half keeps the stack's plane lattice, and was shaken and relaxed by r²SCAN, with no search for reconstructions. The energies are single points with 24 k-points and 0.15 eV of smearing, extrapolated to none, each with a search for lower electronic states, which tries other magnetic orders in r²SCAN only. PBEsol and RPBE use r²SCAN's structures, scaled evenly to their own mean volume of the two leads."}, "checks_and_errors": {"resistance": "This method missed its lab check. On sharp joins of 27 pairs of elemental metals, the main method differed from the resistances measured in cold, mostly sputtered multilayers by a factor of 1.8 on average, with 16 too high, and several off by over threefold. A magnet counted by a quarter of the sum of its two spins' resistances. Without the 4 pairs that mix most in those samples the mean factor was 1.6. Where two pairs' measurements differ by over 75%, it ordered them rightly 83% of the time. Through a layer of h-BN it was many orders of magnitude under the one measurement, whose transferred sheet may not have been in clean contact. We found no usable measurement for a conducting liner, a residue or a compound's join. As a second code, SIESTA with TBtrans repeated 88 of our smaller junctions in PBEsol, on the same structures and by the same formula. Of those, 53 had a liner or residue, and 81 were drawn at random. It gave no result on 2 more. It hadn't finished 2 more. Our DFT code's whole resistance differed from SIESTA's by a median 1.9%, and by at most 17%.", "adhesion": "Works of adhesion missed our lab check, on 12 similar pairs, nearly all with Cu. Clean cells at 0 K differed from the measurements, most of which were made hot, by 99% of their size on average (10 too high).", "our_tests_of_these_stacks": "In 12 stacks, longer leads with refined k-points moved the resistance by under 4%, but by 9% through graphene. In eight, denser k-points moved the work by under 1%. Relaxing 4 Å more of each lead moved the work by up to 3%, and the resistance by up to 4% in six joins and by 5, 9 and 21% through three crystalline films. In 12 joins drawn at random, a search of twice the effort from another seed found a form over 0.01 J/m² lower once, by 0.02 J/m². Another orientation can change both values far more. ", "limits": "A real join is often rough, mixed or contaminated. A small repeat has no widely spaced misfit dislocations, and fixes the crystals' orientation and strain."}, "layers_in_r²SCAN": {"lower Cu": {"crystal": "fcc", "surface_cells": 13, "principal_strains_in_the_plane_percent": [1.7, 1.7], "strain_along_the_normal_percent": -1.2}, "upper Al2Lu": {"crystal": "C15", "surface_cells": 3, "principal_strains_in_the_plane_percent": [-1.7, -1.7], "strain_along_the_normal_percent": 0.9, "least_angle_between_its_closest_rows_and_those_of_the_crystal_below_deg": 16}, "atoms_added_to_the_lower_and_the_upper_lead's_perfect_face": [-4, 0]}, "resistance": {"by_method": {"r²SCAN": {"specific_resistance_fOhm_m2": 1.36, "conductance_per_fOhm_m2": 0.3621, "perfect_crystal's_ballistic_conductance_per_fOhm_m2": {"lower Cu": 1.11, "upper Al2Lu": 0.526}, "percent_of_channels_reflected": {"lower Cu": 67.4, "upper Al2Lu": 31.1}, "percent_that_must_reflect_for_want_of_a_channel_at_the_same_wavevector_of_this_cell": {"lower Cu": 52.0, "upper Al2Lu": 0.0}, "program's_estimate_of_the_k_sum's_error_in_the_conductance_percent": 0.8}, "PBEsol": {"specific_resistance_fOhm_m2": 1.32, "conductance_per_fOhm_m2": 0.3701, "perfect_crystal's_ballistic_conductance_per_fOhm_m2": {"lower Cu": 1.11, "upper Al2Lu": 0.537}, "percent_of_channels_reflected": {"lower Cu": 66.6, "upper Al2Lu": 31.1}, "percent_that_must_reflect_for_want_of_a_channel_at_the_same_wavevector_of_this_cell": {"lower Cu": 51.0, "upper Al2Lu": 0.0}, "change_in_the_resistance_on_every_other_k_point_percent": -3.7}, "LAK": {"specific_resistance_fOhm_m2": 1.39, "conductance_per_fOhm_m2": 0.3575, "perfect_crystal's_ballistic_conductance_per_fOhm_m2": {"lower Cu": 1.11, "upper Al2Lu": 0.524}, "percent_of_channels_reflected": {"lower Cu": 67.8, "upper Al2Lu": 31.8}, "percent_that_must_reflect_for_want_of_a_channel_at_the_same_wavevector_of_this_cell": {"lower Cu": 53.0, "upper Al2Lu": 0.0}, "program's_estimate_of_the_k_sum's_error_in_the_conductance_percent": 0.8}}, "range_across_methods_as_percent_of_their_mean": 5.4, "what_it_adds_to_a_via_of_10_by_10_nm_in_r²SCAN_ohm": 13.6, "specific_resistance_if_the_join_scattered_every_electron_at_random_from_r²SCAN's_leads_fOhm_m2": 1.4}, "adhesion": {"lower Cu | upper Al2Lu": {"work_of_adhesion_J_m2": {"r²SCAN": 2.79, "PBEsol": 2.88, "RPBE": 2.2}, "work_functions_of_the_parted_faces_in_r²SCAN_eV": {"lower half": 4.76, "upper half": 3.4}}}, "other_low_forms": [{"r²SCAN_energy_over_the_given_form_J_m2": 0.007, "r²SCAN_specific_resistance_fOhm_m2": 1.35}], "bonds_and_charges_in_r²SCAN": {"lower Cu | upper Al2Lu": {"spacing_of_the_two_first_layers_A": 1.11, "their_ranges_of_heights_A": [0.04, 0.3], "pairs_of_the_two_materials": {"Cu-Al": {"shortest_A": 2.4, "within_3.04_A": {"per_nm2": 12.1, "mean_A": 2.48}}, "Cu-Lu": {"shortest_A": 2.84, "within_3.32_A": {"per_nm2": 41.6, "mean_A": 2.95}}}, "atoms_at_the_interface": {"lower Cu": {"Cu": {"atoms": 9, "mean_bader_charge_e": -0.69, "mean_hirshfeld_moment_muB": 0.0}}, "upper Al2Lu": {"Lu": {"atoms": 3, "mean_bader_charge_e": 1.54, "mean_hirshfeld_moment_muB": 0.0}}}}, "the leads' deeper relaxed planes": {"lower Cu": {"Cu": {"atoms": 26, "mean_bader_charge_e": -0.02, "mean_hirshfeld_moment_muB": 0.0}}, "upper Al2Lu": {"Lu": {"atoms": 9, "mean_bader_charge_e": 1.32, "mean_hirshfeld_moment_muB": 0.01}, "Al": {"atoms": 12, "mean_bader_charge_e": -0.66, "mean_hirshfeld_moment_muB": 0.0}}}, "net_bader_charge_e_per_nm2": {"lower Cu": -9.1, "upper Al2Lu": 9.1}}, "notes": ["r²SCAN found moments of up to 0.2 μB in the stack, counting the slab's far faces. The other methods' single points lost them, so those moments may be an artefact of r²SCAN."], "structure": {"about": "The relaxed slab. Its first 26 atoms and its next 18 are perfect crystal, which the lower and the upper lead continue.", "cell_A": [[9.2756, 0.0, 0.0], [-4.6378, 8.0329, 0.0], [0.0, 0.0, 33.0]], "atoms_A": [["Cu", 4.995, 4.119, 8.539], ["Cu", 4.281, 6.591, 8.539], ["Cu", 8.205, 1.03, 8.539], ["Cu", -1.784, 3.502, 8.539], ["Cu", -2.497, 5.973, 8.539], ["Cu", 1.427, 0.412, 8.539], ["Cu", 0.714, 2.884, 8.539], ["Cu", 0.0, 5.355, 8.539], ["Cu", -0.714, 7.827, 8.539], ["Cu", 3.211, 2.266, 8.539], ["Cu", 2.497, 4.737, 8.539], ["Cu", 1.784, 7.209, 8.539], ["Cu", 5.708, 1.648, 8.539], ["Cu", 3.924, 5.149, 6.5], ["Cu", 3.211, 7.621, 6.5], ["Cu", 7.135, 2.06, 6.5], ["Cu", 6.422, 4.531, 6.5], ["Cu", -3.568, 7.003, 6.5], ["Cu", 0.357, 1.442, 6.5], ["Cu", -0.357, 3.913, 6.5], ["Cu", -1.07, 6.385, 6.5], ["Cu", 2.854, 0.824, 6.5], ["Cu", 2.141, 3.296, 6.5], ["Cu", 1.427, 5.767, 6.5], ["Cu", 5.351, 0.206, 6.5], ["Cu", 4.638, 2.678, 6.5], ["Al", 6.378, 3.385, 23.3], ["Al", 1.74, 6.062, 23.3], ["Al", 1.74, 0.707, 23.3], ["Al", -2.898, 6.062, 23.3], ["Al", 6.378, 0.707, 23.3], ["Al", 1.74, 3.385, 23.3], ["Al", 4.059, 4.723, 23.3], ["Al", -0.579, 7.401, 23.3], ["Al", -0.579, 2.046, 23.3], ["Lu", -0.579, 4.723, 24.977], ["Lu", 4.059, 7.401, 24.977], ["Lu", 4.059, 2.046, 24.977], ["Al", 5.605, 4.723, 25.544], ["Al", 0.967, 7.401, 25.544], ["Al", 0.967, 2.046, 25.544], ["Lu", 7.151, 2.046, 26.111], ["Lu", 2.513, 4.723, 26.111], ["Lu", -2.125, 7.401, 26.111], ["Cu", 0.239, 3.139, 14.626], ["Cu", 0.171, 6.171, 14.645], ["Cu", 2.423, 1.989, 14.646], ["Cu", 4.742, 0.847, 14.609], ["Cu", 5.021, 3.547, 14.631], ["Cu", 4.938, 6.013, 14.642], ["Cu", 2.263, 7.483, 14.63], ["Cu", 0.122, 0.567, 14.607], ["Cu", 7.122, 2.06, 12.866], ["Cu", 6.262, 4.496, 12.544], ["Cu", -3.536, 7.063, 12.625], ["Cu", 0.39, 1.588, 12.538], ["Cu", -0.463, 4.022, 12.559], ["Cu", -1.148, 6.382, 12.632], ["Cu", 2.883, 0.752, 12.629], ["Cu", 2.107, 3.353, 12.663], ["Cu", 1.488, 5.754, 12.658], ["Cu", 5.454, 0.088, 12.537], ["Cu", 4.579, 2.531, 12.558], ["Cu", 3.876, 5.094, 12.663], ["Cu", 3.355, 7.652, 12.556], ["Cu", 6.053, 3.051, 10.577], ["Cu", 5.31, 5.586, 10.565], ["Cu", 0.036, 0.036, 10.545], ["Cu", -0.746, 2.491, 10.574], ["Cu", -1.486, 4.951, 10.548], ["Cu", -2.143, 7.409, 10.559], ["Cu", 1.824, 1.865, 10.567], ["Cu", 1.063, 4.313, 10.583], ["Cu", 0.345, 6.746, 10.565], ["Cu", 4.294, 1.177, 10.546], ["Cu", 3.57, 3.704, 10.583], ["Cu", 2.845, 6.181, 10.582], ["Cu", 6.809, 0.626, 10.573], ["Lu", 2.512, 4.725, 15.569], ["Lu", -2.126, 7.401, 15.762], ["Lu", 7.15, 2.042, 15.867], ["Al", -0.512, 4.696, 16.516], ["Al", 3.997, 7.354, 16.511], ["Al", 4.046, 2.123, 16.517], ["Lu", 0.98, 2.03, 17.162], ["Lu", 5.615, 4.74, 17.165], ["Lu", 0.948, 7.399, 17.164], ["Al", 3.29, 3.385, 18.81], ["Al", -1.345, 6.056, 18.795], ["Al", 7.924, 0.699, 18.797], ["Al", 3.285, 6.065, 18.808], ["Al", 3.289, 0.716, 18.796], ["Al", -1.344, 3.388, 18.798], ["Al", 0.968, 4.721, 18.807], ["Al", -3.677, 7.398, 18.792], ["Al", 5.601, 2.05, 18.797], ["Lu", 5.606, 4.725, 20.475], ["Lu", 0.968, 7.399, 20.474], ["Lu", 0.97, 2.045, 20.474], ["Al", 2.517, 4.724, 21.048], ["Al", -2.121, 7.401, 21.041], ["Al", 7.155, 2.045, 21.042], ["Lu", 4.062, 2.044, 21.623], ["Lu", -0.579, 4.722, 21.623], ["Lu", 4.06, 7.403, 21.623], ["Cu", -1.972, 4.723, 14.612]]}, "run_times": ["r²SCAN relaxation of a bulk crystal, in our DFT code (1 atoms): 5 s on 8 vCPUs (AMD EPYC).", "r²SCAN relaxation of a bulk crystal, in our DFT code (6 atoms): 5 s on 16 vCPUs (AMD EPYC).", "r²SCAN relaxation of the bulk crystals on their common plane lattice, in our DFT code (6 atoms): 35 s on 16 vCPUs (Intel Xeon).", "search for the stack's forms with the learned potentials PET-MAD-XS and PET-MAD, 2 runs (106 atoms): 830 to 1,011 s each on 16 vCPUs (AMD EPYC, Intel Xeon).", "r²SCAN relaxation of the stack, in our DFT code, 7 runs (105 to 108 atoms): 225 to 2,126 s each on 16 vCPUs (AMD EPYC, Intel Xeon).", "r²SCAN single point of a strained bulk crystal, in our DFT code (1 atoms): 46 s on 16 vCPUs (Intel Xeon).", "r²SCAN single point, in our DFT code, 4 runs (45 to 106 atoms): 1,207 to 6,786 s each on 16 vCPUs (AMD EPYC, Intel Xeon, Intel Xeon 6975P-C).", "r²SCAN relaxation of one of the parted halves, in our DFT code, 2 runs (45 to 65 atoms): 65 to 75 s each on 16 vCPUs (Intel Xeon).", "PBEsol relaxation of a bulk crystal, in our DFT code (1 atoms): 5 s on 8 vCPUs (AMD EPYC).", "PBEsol relaxation of a bulk crystal, in our DFT code (6 atoms): 9 s on 16 vCPUs (AMD EPYC).", "PBEsol single point, in our DFT code, 2 runs (45 to 65 atoms): 378 to 985 s each on 16 vCPUs (AMD EPYC 9755, Intel Xeon).", "RPBE relaxation of a bulk crystal, in our DFT code (1 atoms): 5 s on 8 vCPUs (AMD EPYC).", "RPBE relaxation of a bulk crystal, in our DFT code (6 atoms): 12 s on 16 vCPUs (Intel Xeon).", "RPBE single point, in our DFT code, 2 runs (45 to 65 atoms): 255 to 309 s each on 16 vCPUs (AMD EPYC, Intel Xeon).", "PBEsol single point, in our DFT code (106 atoms): 744 s on 32 vCPUs (AMD EPYC 9755).", "RPBE single point, in our DFT code (106 atoms): 1,261 s on 32 vCPUs (Intel Xeon).", "PBEsol single point of a strained bulk crystal, in our DFT code (1 atoms): 21 s on 16 vCPUs (AMD EPYC).", "RPBE single point of a strained bulk crystal, in our DFT code (1 atoms): 17 s on 16 vCPUs (Intel Xeon Platinum 8488C).", "r²SCAN transmission in our DFT code, 4 runs (222 atoms): 167 to 595 s each on one H100.", "PBEsol transmission in our DFT code (222 atoms): 93 s on one H100.", "LAK transmission in our DFT code, 2 runs (222 atoms): 207 to 1,001 s each on one H100."]}